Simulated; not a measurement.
{"formula": "Y2Ag3", "space_group": "I4/mmm", "property": "optical response and colour of a metal", "method": {"name": "r²SCAN", "program": "dft", "known_error": "In our tests on 21 metals, its reflectance near 633 nm missed the measured one by 4 percentage points in the median, but by 19 to 28 in copper, TiN and AuAl₂, and in an earlier test by 38 in VN."}, "notes": ["The spectrum is that of independent particles, without local fields or spin–orbit coupling. The free electrons' damping isn't calculated, but taken as 0.1 eV. The transitions between bands are smeared by 0.1 eV, and their lifetimes, which would smooth peaks and dips, are left out.", "A reflectance is a flat surface's at normal incidence, and the colour is that of its mirror reflection in daylight. They and ε are means over polarisations. The film is free-standing and has that mean ε, and the sunlight is AM1.5G. The sphere is far smaller than the wavelength, and a value for a range is a mean over photon energy. The dip is the lowest clear local minimum from 390 to 750 nm, and its place is only rough.", "r²SCAN puts the filled d bands of Ag too high, so any transitions from them begin too low, in a true metal by some tenths of an eV.", "The lowest plasmon is taken as the first energy at which ε₁ rises through zero with an ε₂ under 2, or under 5 if that zero is sharp. The strongest peak of energy loss can lie far higher. Over 8 eV ε₁ often grazes zero, so the plasmon can be many eV wide, and another zero could have counted. Its energy hasn't been tested against measurement."], "values": {"unscreened_plasma_energy_of_free_electrons_eV": 4.29, "least_unscreened_plasma_energy_over_polarisations_eV": 4.08, "polarisation_of_plasmon_and_onset": "none, as they are those of the mean ε", "lowest_plasmon_eV": 11.02, "interband_onset_eV": null, "reflectance_percent": {"450 nm": 40, "550 nm": 45, "633 nm": 52, "650 nm": 53}, "permittivity_at_633_nm": {"ε1": -3.2, "ε2": 12}, "dip_in_reflectance": {"wavelength_nm": 440, "reflectance_percent": 40}, "interband_ε2": {"0.5 eV": 62, "0.75 eV": 38, "1 eV": 13, "1.25 eV": 14, "1.5 eV": 17, "2 eV": 12, "3 eV": 10, "5 eV": 6.6}, "plasmonic_quality_−ε1/ε2_at_633_nm": 0.26, "colour_CIELAB": {"L*": 73, "a*": 4, "b*": 6, "C*": 7}, "sunlight_absorbed_by_an_opaque_piece_percent": 45, "daylight_through_a_10_nm_film_percent": 38, "width_of_hyperbolic_range_eV": 0.0, "absorption_of_a_small_sphere_in_water_um2_per_um3": {"400 to 700 nm": 22, "700 to 1350 nm": 8.1}, "mean_interband_ε2_from_800_to_2500_nm": 25}, "structure": {"cell": {"a": 3.671, "c": 16.58}, "sites": [["Y", "4e", 0, 0, 0.3921], ["Ag", "2a", 0, 0, 0], ["Ag", "4e", 0, 0, 0.2073]], "relaxed_in": "r²SCAN", "starting_structure": "a calculated one from the Alexandria database"}, "ground_state": {"method": "r²SCAN", "program": "dft", "energy_above_hull_meV_per_atom": 18, "magnetic_order": "none"}, "notes_on_the_results": {"notes": ["The free electrons' plasma energy is 4.29 eV (4.4 across c and 4.1 along c). The mean ε₁ first rises through zero at 2.47 eV, but with an ε₂ of 10 that is too damped to count as a plasmon. The lowest zero that is sharp, or has little loss, is the plasmon at 11.02 eV.", "Up to 8 eV, the mean ε₂ of the transitions between bands has local peaks of 63 at 0.5 eV, 17 at 1.6 eV and 6.0 at 6.4 eV. It is already over 1 at 0.3 eV, the lowest energy that is looked at, so no onset is given. A clear window, in which it stays under 1 just above the plasmon, is looked for only where the plasmon lies under 5 eV.", "At 633 nm, depending on the polarisation, it reflects 53% across c and 49% along c, a contrast of 5 points by the unrounded values.", "The absorption of a small sphere of it in water has no strong, clear peak between 0.5 and 5 eV, but rises to 58 μm² per μm³ by 5 eV. The sphere's plasmon needs ε₁ near −3.5 and a small ε₂.", "From 5.08 eV to 6.01 eV, ε₁ is negative for one polarisation and positive for another, and that is the widest of several such stretches. But to count as hyperbolic it has to be larger in size than ε₂ in both, and no such range is 0.05 eV wide. Within that stretch it comes nearest at 5.44 eV, where ε is −0.68 + 5.6i across c and 0.68 + 5.4i along c."]}, "run_times": {"this_property": ["r²SCAN single point with independent-particle optics (5 atoms, 576 k-points, 43 empty bands, k·p interpolation between the k-points): 4.9 min on 4 vCPUs (AMD EPYC)."]}}